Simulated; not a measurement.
{"subject": "Diffusion of Cl along the coincidence interface of Rh(111) with O-terminated α-quartz SiO2(0001)", "series": ["Solutes and the host's own atoms diffusing along the coincidence interface of Rh(111) with O-terminated α-quartz SiO2(0001), in which the moving element changes", "Diffusion of Cl along interfaces of Rh (fcc), in which the liner or cap changes"], "method": "Plane-wave PAW r²SCAN, at a cutoff of 540 eV, with no spin–orbit coupling, zero-point energy, tunnelling or entropy. The periodic cell has 160 sites and one defect, 9.7 Å from its images. Its size is fixed, as are the atoms at its second interface, 14.8 Å away through the Rh and 11.1 Å on the other side. The perfect crystal's cell has 108 sites, and meshes that are about as dense. A learned potential proposed the defect's forms and the hops between them, some of several atoms at once, from 4.5 Å into the Rh, where heights are negative, to 1.0 Å beyond the interface. The guest wasn't tried on the sites of the SiO2 or inside that, where it may lie lower. An optimiser of ours then relaxed on r²SCAN's forces the forms that might be lowest, and the forms and saddles of the lowest routes, aiming at 0.03 eV/Å, on 6 k-points and with a Gaussian smearing of 0.25 eV. Those runs had no spin. It passed by those of the host's hops that the potential, corrected by the case's DFT results, put about 0.3 eV or more under their route's top. For some lesser hop it found only a path that stays under the route's top, and no saddle. Hops in which atoms pass from site to site in a ring round the cell were left out. Each relaxed hop was traced from end to end, in steps that move no atom by more than about 1 Å, so a short one may have no points but its ends and its top. No frequencies were calculated. Each energy is a single point on 28 k-points, with a search for lower electronic states, extrapolated from a smearing of 0.15 eV. There the program solves a few k-points and interpolates to the rest, and the search's trials take a coarser mesh. The other methods are such single points on r²SCAN's deciding structures, on 28 k-points, scaled to their own volume of Rh: PBEsol (510 eV, lengths × 0.9943) and RPBE (510 eV, lengths × 1.0142). Lengths, charges and moments are r²SCAN's. A route is a chain of hops that carries Cl on without end, at least partly along the named direction, and its migration barrier is its highest point over that defect's lowest form. A guest and its vacancy or extra atom travel together, within about half the cell's width, so routes on which they part are left out. Each activation energy counts from the lowest state in its own cell, so where the interface binds the mover it can have a higher one than the crystal and still carry more. An activation energy adds the cost of forming that defect from the lowest state of Cl in the same cell, with the host's atoms taken from or given to the perfect crystal.", "known_errors": "In random cases without a gap, a second search, twice as hard and on another potential, changed the easiest direction's value by 0.03 eV on average (2% of the mean value), and by over 0.1 eV in 4 of 32, and the other direction's by 0.02 eV on average (1% of the mean value), and by over 0.1 eV in 3 of 32. In tests, mostly of metals' grain boundaries, a new search in a cell of about twice the area changed the easiest direction's value by 0.15 eV on average (8% of the mean value), and by over 0.1 eV in 7 of 12, and the other direction's by 0.13 eV on average (6% of the mean value), and by over 0.1 eV in 3 of 11. One ordered boundary or interface at 0 K isn't a real one, which is more disordered and has many routes.", "lab_check": "This sort missed its lab check, of activation energies along wires' interfaces. Differences between liners or caps were off by 0.39 eV, or 128% of their measured size. Real liners and caps are often amorphous, and ours are crystals.", "clean_interface": {"method": "r²SCAN", "surface_cells_of_wire_and_partner": [13, 4], "angle_between_their_shortest_lattice_vectors_deg": 13.9, "wire_strain_percent": 0, "partner_principal_strains_percent": [-1.5, -1.5], "wire_thickness_A": 14.8, "partner_thickness_A": 11.1, "wire_atoms_in_a_full_layer": 13, "wire_atoms_added_at_the_interface": 1, "wires_outer_layers": [{"atoms": 1, "spacing_from_the_partners_first_layer_A": -0.61}, {"atoms": 13, "spacing_from_the_partners_first_layer_A": 1.71}], "pairs_across_the_interface": {"Rh-O": {"shortest_A": 1.97, "within_2.5_A": {"pairs_per_nm2": 20.9, "mean_A": 2.13}}, "Rh-Si": {"shortest_A": 2.73, "within_3.04_A": {"pairs_per_nm2": 3.7, "mean_A": 2.9}}}, "work_of_parting_one_layer_within_the_wire_J_m2": 4.72, "found_by": "learned potentials' searches over translations and the number of the wire's atoms, with the lowest forms relaxed in r²SCAN. The orientation and termination were chosen, and the interface was kept sharp."}, "doubts": ["Some of these results are doubtful; see the notes after them."], "in_the_perfect_crystal": [{"defect": "Cl on a site", "searched": {"PET-MAD": {"starts": 5, "forms": 1}, "r²SCAN": {"forms": 1}}, "forms": [{"form": "A", "Cl": {"neighbours_A": {"Rh": [2.41, 2.41, 2.41, 2.41]}, "next_atom_beyond_those_A": 2.79, "Voronoi_volume_A3": 14.2, "from_the_nearest_Rh_site_A": 0.52, "Bader_charge_e": -0.4}, "over_the_lowest_form_eV": {"r²SCAN": 0.0}}], "lowest_form_over_the_lowest_state_of_Cl_here_eV": {"r²SCAN": 0.0, "PBEsol": 0.0, "RPBE": 0.0}}, {"defect": "Cl in place of Rh, with one Rh vacancy", "searched": {"PET-MAD": {"starts": 20, "forms": 5, "paths": 13}, "r²SCAN": {"forms": 2, "paths": 1, "further_tops_looked_at": 1}}, "forms": [{"form": "A", "Cl": {"neighbours_A": {"Rh": [2.36, 2.36, 2.36, 2.37]}, "next_atom_beyond_those_A": 3.04, "Voronoi_volume_A3": 17.0, "from_the_nearest_Rh_site_A": 1.34, "Bader_charge_e": -0.42}, "emptiest_Rh_site_before_it_was_emptied": {"neighbours_A": {"Rh": [2.69, 2.69, 2.69, 2.69, 2.69, 2.69, 2.69, 2.69, 2.69, 2.69, 2.69, 2.69]}, "next_atom_beyond_those_A": 3.8, "Voronoi_volume_A3": 13.7}, "nearest_atom_to_that_site_now_A": 1.35, "Cl_to_that_A": 1.35, "over_the_lowest_form_eV": {"r²SCAN": 0.0}}, {"form": "B", "Cl": {"neighbours_A": {"Rh": [2.41, 2.41, 2.42, 2.42]}, "next_atom_beyond_those_A": 2.76, "Voronoi_volume_A3": 14.3, "from_the_nearest_Rh_site_A": 0.54, "Bader_charge_e": -0.41}, "emptiest_Rh_site_before_it_was_emptied": {"neighbours_A": {"Rh": [2.69, 2.69, 2.69, 2.69, 2.69, 2.69, 2.69, 2.69, 2.69, 2.69, 2.69, 2.69]}, "next_atom_beyond_those_A": 3.8, "Voronoi_volume_A3": 13.7}, "nearest_atom_to_that_site_now_A": 2.59, "Cl_to_that_A": 4.21, "over_the_lowest_form_eV": {"r²SCAN": 1.24}}], "lowest_form_over_the_lowest_state_of_Cl_here_eV": {"r²SCAN": 0.44, "PBEsol": 0.79, "RPBE": 0.46}, "main_hops": [{"hop": 1, "between_forms": ["A", "B"], "atoms_that_move_A": [["Rh", 2.57], ["Cl", 1.02]], "Cl_at_the_top": {"neighbours_A": {"Rh": [2.35, 2.37, 2.38, 2.38, 2.45]}, "next_atom_beyond_those_A": 2.99, "Voronoi_volume_A3": 15.2, "Bader_charge_e": -0.4}, "top_over_its_two_ends_eV": {"r²SCAN": [2.29, 1.04]}, "top_over_the_lowest_form_eV": {"r²SCAN": 2.29}}], "lowest_route_in_any_direction": {"hops_in_a_repeat": 4, "repeat_A": 2.69, "highest_hop": 1, "migration_barrier_eV": {"r²SCAN": 2.29, "PBEsol": 2.39, "RPBE": 2.13}}}, {"defect": "Cl as an interstitial, or on a site beside an interstitial Rh atom", "searched": {"PET-MAD": {"starts": 44, "forms": 3, "paths": 24}, "r²SCAN": {"forms": 2, "paths": 1}}, "forms": [{"form": "A", "Cl": {"neighbours_A": {"Rh": [2.15, 2.15, 2.15, 2.15, 2.15, 2.15]}, "next_atom_beyond_those_A": 3.34, "Voronoi_volume_A3": 9.9, "from_the_nearest_Rh_site_A": 1.9, "Bader_charge_e": -0.42}, "over_the_lowest_form_eV": {"r²SCAN": 0.0}}, {"form": "B", "Cl": {"neighbours_A": {"Rh": [2.06, 2.06, 2.06, 2.06]}, "next_atom_beyond_those_A": 3.18, "Voronoi_volume_A3": 11.9, "from_the_nearest_Rh_site_A": 1.65, "Bader_charge_e": -0.31}, "over_the_lowest_form_eV": {"r²SCAN": 0.41}}], "lowest_form_over_the_lowest_state_of_Cl_here_eV": {"r²SCAN": 2.51, "PBEsol": 2.51, "RPBE": 2.36}, "main_hops": [{"hop": 1, "between_forms": ["B", "A"], "atoms_that_move_A": [["Cl", 1.65]], "Cl_at_the_top": {"neighbours_A": {"Rh": [2.04, 2.04, 2.05, 2.41, 2.61, 2.61, 2.62]}, "next_atom_beyond_those_A": 3.12, "Voronoi_volume_A3": 11.1, "Bader_charge_e": -0.4}, "top_over_its_two_ends_eV": {"r²SCAN": [0.95, 1.36]}, "top_over_the_lowest_form_eV": {"r²SCAN": 1.36}}], "lowest_route_in_any_direction": {"hops_in_a_repeat": 2, "repeat_A": 2.69, "highest_hop": 1, "migration_barrier_eV": {"r²SCAN": 1.36, "PBEsol": 1.51, "RPBE": 1.23}}}], "at_the_interface": [{"defect": "Cl on a site", "searched": {"PET-MAD": {"starts": 42, "forms": 26}, "r²SCAN": {"forms": 1}}, "forms": [{"form": "A", "Cl": {"height_A": -0.18, "neighbours_A": {"Rh": [2.32, 2.37]}, "next_atom_beyond_those_A": 2.77, "Voronoi_volume_A3": 17.3, "from_the_nearest_Rh_site_A": 0.99, "Bader_charge_e": -0.38}, "host_atoms_well_off_their_sites": 1, "over_the_lowest_form_eV": {"r²SCAN": 0.0}}], "lowest_form_over_the_lowest_state_of_Cl_here_eV": {"r²SCAN": 0.33, "PBEsol": 0.28, "RPBE": 0.49}}, {"defect": "Cl in place of Rh, with one Rh vacancy", "searched": {"PET-MAD": {"starts": 292, "forms": 279, "paths": 395}, "r²SCAN": {"forms": 35, "paths": 21, "further_tops_looked_at": 14}}, "forms": [{"form": "A", "Cl": {"height_A": -0.66, "neighbours_A": {"Rh": [2.34, 2.47, 2.53]}, "next_atom_beyond_those_A": 3.0, "Voronoi_volume_A3": 19.5, "from_the_nearest_Rh_site_A": 1.13, "Bader_charge_e": -0.41}, "emptiest_Rh_site_before_it_was_emptied": {"height_A": -1.03, "neighbours_A": {"O": [2.17, 2.79], "Rh": [2.56, 2.61, 2.63, 2.64, 2.65, 2.68, 2.69, 2.71, 2.79], "Si": [3.04]}, "next_atom_beyond_those_A": 3.39, "Voronoi_volume_A3": 13.6}, "nearest_atom_to_that_site_now_A": 1.64, "Cl_to_that_A": 1.64, "over_the_lowest_form_eV": {"r²SCAN": 0.0}}, {"form": "B", "Cl": {"height_A": -0.35, "neighbours_A": {"Rh": [2.35, 2.37]}, "next_atom_beyond_those_A": 2.66, "Voronoi_volume_A3": 17.9, "from_the_nearest_Rh_site_A": 0.92, "Bader_charge_e": -0.38}, "emptiest_Rh_site_before_it_was_emptied": {"height_A": -1.0, "neighbours_A": {"O": [2.17]}, "next_atom_beyond_those_A": 2.61, "Voronoi_volume_A3": 13.4}, "nearest_atom_to_that_site_now_A": 2.04, "Cl_to_that_A": 2.82, "over_the_lowest_form_eV": {"r²SCAN": 1.16}}, {"form": "C", "Cl": {"height_A": -0.82, "neighbours_A": {"Rh": [2.32, 2.4, 2.52], "O": [2.66]}, "next_atom_beyond_those_A": 3.05, "Voronoi_volume_A3": 19.1, "from_the_nearest_Rh_site_A": 1.32, "Bader_charge_e": -0.37}, "emptiest_Rh_site_before_it_was_emptied": {"height_A": -1.0, "neighbours_A": {"O": [2.17]}, "next_atom_beyond_those_A": 2.61, "Voronoi_volume_A3": 13.4}, "nearest_atom_to_that_site_now_A": 1.36, "Cl_to_that_A": 1.36, "over_the_lowest_form_eV": {"r²SCAN": 1.23}}, {"form": "D", "Cl": {"height_A": -0.57, "neighbours_A": {"Rh": [2.37, 2.39, 2.55, 2.74], "O": [2.76, 2.77]}, "next_atom_beyond_those_A": 3.04, "Voronoi_volume_A3": 16.3, "from_the_nearest_Rh_site_A": 0.96, "Bader_charge_e": -0.38}, "emptiest_Rh_site_before_it_was_emptied": {"height_A": -0.92, "neighbours_A": {"O": [2.27], "Rh": [2.61, 2.65, 2.67, 2.67, 2.68, 2.7, 2.71, 2.73, 2.77]}, "next_atom_beyond_those_A": 3.11, "Voronoi_volume_A3": 14.8}, "nearest_atom_to_that_site_now_A": 2.45, "Cl_to_that_A": 3.56, "host_atoms_well_off_their_sites": 4, "over_the_lowest_form_eV": {"r²SCAN": 2.03}}, {"form": "E", "Cl": {"height_A": -0.73, "neighbours_A": {"Rh": [2.33, 2.41, 2.64, 2.69, 2.89], "O": [2.72, 2.82, 2.84]}, "next_atom_beyond_those_A": 2.97, "Voronoi_volume_A3": 15.9, "from_the_nearest_Rh_site_A": 0.63, "Bader_charge_e": -0.37}, "emptiest_Rh_site_before_it_was_emptied": {"height_A": -0.73, "neighbours_A": {"O": [2.08, 2.11]}, "next_atom_beyond_those_A": 2.65, "Voronoi_volume_A3": 13.0}, "nearest_atom_to_that_site_now_A": 1.92, "Cl_to_that_A": 3.14, "host_atoms_well_off_their_sites": 2, "over_the_lowest_form_eV": {"r²SCAN": 2.24}}], "lowest_form_over_the_lowest_state_of_Cl_here_eV": {"r²SCAN": 0.0, "PBEsol": 0.0, "RPBE": 0.0}, "main_hops": [{"hop": 1, "between_forms": ["C", "E"], "atoms_that_move_A": [["Rh", 2.59], ["Rh", 2.3], ["Cl", 0.8]], "Cl_at_the_top": {"height_A": -0.62, "neighbours_A": {"Rh": [2.32, 2.44, 2.56, 2.57], "O": [2.66]}, "next_atom_beyond_those_A": 2.98, "Voronoi_volume_A3": 16.9, "Bader_charge_e": -0.38}, "top_over_its_two_ends_eV": {"r²SCAN": [1.32, 0.31]}, "top_over_the_lowest_form_eV": {"r²SCAN": 2.55}}, {"hop": 2, "between_forms": ["E", "B"], "atoms_that_move_A": [["Rh", 2.39], ["Rh", 2.33], ["Cl", 2.21], ["O", 0.86]], "Cl_at_the_top": {"height_A": -0.64, "neighbours_A": {"Rh": [2.32, 2.44, 2.54, 2.57], "O": [2.66]}, "next_atom_beyond_those_A": 2.98, "Voronoi_volume_A3": 16.9, "Bader_charge_e": -0.38}, "top_over_its_two_ends_eV": {"r²SCAN": [0.31, 1.38]}, "top_over_the_lowest_form_eV": {"r²SCAN": 2.55}}, {"hop": 3, "between_forms": ["one that isn't listed", "one that isn't listed"], "atoms_that_move_A": [["Rh", 2.25]], "Rh_at_the_top": {"height_A": -0.79, "neighbours_A": {"O": [2.04, 2.07]}, "next_atom_beyond_those_A": 2.53, "Voronoi_volume_A3": 14.9, "Bader_charge_e": 0.58}, "top_over_the_lowest_form_eV": {"r²SCAN": 2.58}}, {"hop": 4, "between_forms": ["D", "C"], "atoms_that_move_A": [["Rh", 2.56], ["Rh", 1.97], ["O", 0.91], ["O", 0.83]], "Rh_at_the_top": {"height_A": -0.98, "neighbours_A": {"Rh": [2.46, 2.47, 2.58, 2.6, 2.72, 2.79], "O": [2.94]}, "next_atom_beyond_those_A": 3.3, "Voronoi_volume_A3": 17.8, "Bader_charge_e": 0.12}, "top_over_its_two_ends_eV": {"r²SCAN": [0.64, 1.44]}, "top_over_the_lowest_form_eV": {"r²SCAN": 2.67}}], "lowest_route_along_[-101]": {"hops_in_a_repeat": 26, "repeat_A": {"[-101]": 6.72, "[1-21]": 6.98}, "highest_hop": 4, "migration_barrier_eV": {"r²SCAN": 2.67, "PBEsol": 2.86, "RPBE": 2.44}}, "lowest_route_along_[1-21]": {"hops_in_a_repeat": 26, "repeat_A": {"[-101]": 6.72, "[1-21]": 6.98}, "highest_hop": 4, "migration_barrier_eV": {"r²SCAN": 2.67, "PBEsol": 2.86, "RPBE": 2.44}}}, {"defect": "Cl as an interstitial, or on a site beside an interstitial Rh atom", "searched": {"PET-MAD": {"starts": 325, "paths": 397}, "r²SCAN": {"paths": 8, "further_tops_looked_at": 19}}, "lowest_route_along_[-101]": {"hops_in_a_repeat": 11, "repeat_A": {"[-101]": 2.69, "[1-21]": 9.31}, "highest_hop": 2}, "lowest_route_along_[1-21]": {"hops_in_a_repeat": 11, "repeat_A": {"[-101]": 2.69, "[1-21]": 9.31}, "highest_hop": 2}}], "result": {"in the perfect crystal": {"carried_in_r²SCAN_by": "Cl in place of Rh, with one Rh vacancy", "activation_energy_eV": {"r²SCAN": 2.73, "PBEsol": 3.18, "RPBE": 2.6}}, "along [-101]": {"carried_in_r²SCAN_by": "Cl in place of Rh, with one Rh vacancy", "activation_energy_eV": {"r²SCAN": 2.67, "PBEsol": 2.86, "RPBE": 2.44}}, "along [1-21]": {"carried_in_r²SCAN_by": "Cl in place of Rh, with one Rh vacancy", "activation_energy_eV": {"r²SCAN": 2.67, "PBEsol": 2.86, "RPBE": 2.44}}, "segregation_energy_eV_negative_if_bound": {"r²SCAN": -3.31, "PBEsol": -3.11, "RPBE": -3.3}, "easiest_top_over_the_lowest_state_in_the_perfect_crystal_eV": {"r²SCAN": -0.65, "PBEsol": -0.26, "RPBE": -0.85}, "easiest_direction_less_the_perfect_crystal_eV": {"r²SCAN": -0.07, "PBEsol": -0.32, "RPBE": -0.16}, "agreement": "The methods agree on the sign. In r²SCAN, PBEsol and RPBE the activation energy is lower along the interface. They span 0.25 eV, or 78% of the largest.", "with_the_segregation_energy_counted": {"about": "That difference plus the segregation energy is the change in the activation energy of the flux of Cl, while it's dilute and in equilibrium with the perfect crystal. A strongly bound one soon fills its sites, and then gains less.", "easiest_direction_less_the_perfect_crystal_eV": {"r²SCAN": -3.38, "PBEsol": -3.43, "RPBE": -3.45}, "agreement": "The methods agree on the sign. In r²SCAN, PBEsol and RPBE that flux has a lower activation energy along the interface. They span 0.07 eV, or 2% of the largest."}, "log10_rates": {"about": "The common logarithm of (kT/h) exp(−E/kT), per second, with that activation energy as E. The prefactor is assumed, and entropies and correlation are left out, so it may be off by a few powers of ten.", "at_100_C": {"easiest direction": {"r²SCAN": -23.2, "PBEsol": -25.7, "RPBE": -20.1, "spread": 5.6}, "perfect crystal": {"r²SCAN": -24.0, "PBEsol": -30.1, "RPBE": -22.2, "spread": 7.9}}, "at_400_C": {"easiest direction": {"r²SCAN": -6.8, "PBEsol": -8.3, "RPBE": -5.1, "spread": 3.2}, "perfect crystal": {"r²SCAN": -7.3, "PBEsol": -10.7, "RPBE": -6.3, "spread": 4.4}}}}, "structures": {"of": "Cl in place of Rh, with one Rh vacancy, at the interface, relaxed in r²SCAN", "cell_A": [[9.4058, 2.3273, 0.0], [-6.7184, 6.982, 0.0], [1.2485, 0.1723, 25.9086]], "interface_at_z_A": 12.95, "symbols": "Si Si Si Si O O O O O O O O Rh Rh Rh Rh Rh Rh Rh Rh Rh Rh Rh Rh Rh O O O O O O O O Si Si Si Si O O O O O O O O Si Si Si Si O O O O O O O O Si Si Si Si O O O O O O O O Si Si Si Si O O O O O O O O Rh Rh Rh Rh Rh Rh Rh Rh Rh Rh Rh Rh Rh Rh Rh Rh Rh Rh Rh Rh Rh Rh Rh Rh Rh Rh Rh Rh Rh Rh Rh Rh Rh Rh Rh Rh Rh Rh Rh Rh Rh Rh Rh Rh Rh Rh Rh Rh Rh Rh Rh Rh Rh Rh Rh Rh Rh Rh Rh Rh Rh Rh Rh Rh Rh Rh Rh Rh Rh Rh Rh Rh Rh Rh Rh Rh Rh Cl", "lowest_form_A": [[6.76, 2.8, 22.11], [3.54, 5.82, 22.06], [2.09, 1.31, 22.21], [-1.37, 5.14, 22.06], [6.55, 1.61, 23.21], [3.37, 4.38, 22.75], [-4.51, 6.91, 23.08], [-1.42, 3.8, 22.94], [-1.53, 6.42, 23.09], [1.36, 2.38, 23.24], [3.61, 6.9, 23.31], [6.4, 4.16, 22.87], [-2.98, 6.44, 24.56], [2.43, 1.87, 24.94], [1.06, 4.14, 24.84], [-0.33, 6.39, 24.82], [5.12, 1.81, 24.82], [3.71, 4.15, 24.73], [2.33, 6.46, 24.86], [1.05, 8.77, 24.84], [6.4, 4.16, 24.82], [5.03, 6.44, 24.83], [3.72, 8.83, 24.82], [-0.25, 1.8, 24.83], [-1.66, 4.07, 24.86], [5.32, 1.43, 13.75], [1.16, 4.05, 13.77], [9.5, 1.86, 13.94], [5.46, 6.01, 13.62], [0.46, 6.57, 14.12], [4.02, 3.67, 13.62], [-3.64, 6.24, 14.23], [8.06, 4.14, 13.92], [1.21, 5.31, 14.82], [4.5, 2.53, 14.67], [-3.59, 4.71, 14.81], [8.95, 3.12, 14.8], [5.54, 3.2, 15.7], [2.68, 5.79, 15.27], [0.77, 1.63, 15.46], [-1.97, 4.71, 15.3], [0.44, 4.87, 16.19], [3.37, 1.77, 15.54], [5.03, 6.56, 16.12], [8.08, 2.54, 16.05], [6.64, 2.59, 16.73], [3.55, 6.1, 16.6], [2.03, 1.52, 16.44], [-1.06, 4.63, 16.7], [-0.53, 8.08, 17.16], [3.56, 4.78, 17.51], [-4.74, 7.08, 17.22], [-1.25, 3.18, 17.32], [-1.48, 5.77, 17.76], [1.99, 2.66, 17.58], [3.02, 7.34, 17.5], [6.66, 3.5, 18.06], [-0.95, 7.17, 18.43], [2.65, 3.84, 18.45], [3.78, 8.54, 18.28], [7.33, 4.87, 18.56], [-2.15, 7.86, 19.27], [1.44, 4.65, 19.14], [9.32, 2.39, 19.0], [6.19, 5.91, 18.98], [0.31, 6.95, 19.41], [3.59, 3.28, 19.62], [4.76, 8.0, 19.44], [-1.08, 2.3, 19.81], [1.06, 5.78, 20.23], [4.37, 2.08, 20.34], [5.68, 6.89, 20.15], [9.11, 3.31, 20.32], [5.82, 2.59, 20.82], [2.36, 6.29, 21.04], [1.18, 1.29, 20.88], [-2.49, 5.28, 20.9], [0.07, 5.18, 21.34], [3.57, 1.61, 21.67], [4.89, 6.0, 21.22], [8.27, 2.65, 21.53], [-2.92, 5.53, 1.06], [2.51, 0.87, 1.05], [1.16, 3.21, 1.12], [-0.21, 5.52, 1.03], [-1.54, 7.84, 1.12], [3.83, 3.2, 1.04], [2.48, 5.52, 1.12], [1.16, 7.87, 1.05], [6.52, 3.21, 1.04], [5.14, 5.53, 1.05], [3.85, 7.86, 1.06], [-0.19, 0.86, 1.11], [-1.56, 3.2, 1.11], [-1.55, 4.73, 3.29], [-2.87, 7.06, 3.29], [2.49, 2.41, 3.26], [1.14, 4.74, 3.28], [-0.2, 7.06, 3.26], [5.18, 2.41, 3.28], [3.83, 4.73, 3.26], [2.49, 7.06, 3.29], [7.86, 2.4, 3.25], [6.52, 4.73, 3.27], [-4.23, 4.75, 3.25], [-5.57, 7.06, 3.26], [-0.2, 2.41, 3.28], [-0.18, 3.96, 5.47], [-1.53, 6.29, 5.47], [3.84, 1.64, 5.48], [2.5, 3.97, 5.47], [1.16, 6.3, 5.47], [6.52, 1.64, 5.46], [5.17, 3.96, 5.47], [3.83, 6.3, 5.48], [2.49, 8.62, 5.47], [7.86, 3.96, 5.47], [-2.88, 3.96, 5.48], [-4.23, 6.3, 5.47], [1.15, 1.64, 5.48], [1.15, 3.19, 7.7], [-0.18, 5.53, 7.64], [-1.54, 7.85, 7.68], [3.82, 3.18, 7.7], [2.49, 5.51, 7.71], [1.16, 7.86, 7.66], [6.53, 3.2, 7.67], [5.18, 5.52, 7.64], [3.83, 7.84, 7.67], [-0.18, 0.87, 7.67], [-1.52, 3.19, 7.65], [-2.88, 5.51, 7.65], [2.48, 0.86, 7.68], [2.49, 2.36, 9.94], [1.18, 4.73, 9.91], [-0.19, 7.08, 9.81], [5.16, 2.41, 9.86], [3.82, 4.74, 9.86], [2.5, 7.06, 9.94], [7.86, 2.4, 9.91], [6.52, 4.72, 9.85], [5.19, 7.07, 9.81], [-5.57, 7.04, 9.86], [-0.2, 2.39, 9.88], [-1.5, 4.7, 9.85], [-2.88, 7.07, 9.83], [2.55, 4.16, 12.22], [1.1, 6.42, 12.07], [6.4, 1.67, 12.0], [5.2, 3.97, 11.94], [3.91, 6.39, 12.03], [2.48, 8.66, 12.03], [7.87, 3.98, 12.0], [-2.83, 4.0, 11.93], [-4.17, 6.32, 12.04], [-0.17, 4.04, 12.03], [-1.53, 6.26, 11.88], [-1.58, 6.53, 14.3], [2.24, 1.65, 12.29]], "top_of_the_easiest_route_A": [[6.76, 2.8, 22.11], [3.54, 5.82, 22.06], [2.09, 1.31, 22.21], [-1.37, 5.14, 22.06], [6.55, 1.61, 23.21], [3.37, 4.38, 22.75], [-4.51, 6.91, 23.08], [-1.42, 3.8, 22.94], [-1.53, 6.42, 23.09], [1.36, 2.38, 23.24], [3.61, 6.9, 23.31], [6.4, 4.16, 22.87], [-2.98, 6.44, 24.56], [2.43, 1.87, 24.94], [1.06, 4.14, 24.84], [-0.33, 6.39, 24.82], [5.12, 1.81, 24.82], [3.71, 4.15, 24.73], [2.33, 6.46, 24.86], [1.05, 8.77, 24.84], [6.4, 4.16, 24.82], [5.03, 6.44, 24.83], [3.72, 8.83, 24.82], [-0.25, 1.8, 24.83], [-1.66, 4.07, 24.86], [4.32, 1.3, 13.87], [0.9, 4.47, 13.72], [9.86, 2.54, 13.67], [5.61, 5.68, 13.56], [0.04, 6.91, 14.36], [3.41, 3.68, 14.28], [-3.91, 5.91, 14.2], [8.1, 4.46, 13.96], [0.94, 5.63, 14.86], [4.14, 2.48, 15.01], [-3.68, 4.38, 14.78], [9.02, 3.43, 14.77], [5.56, 2.95, 15.61], [2.42, 6.16, 15.26], [0.77, 1.83, 15.65], [-2.12, 4.64, 15.4], [0.32, 5.02, 16.22], [3.36, 1.67, 16.18], [4.88, 6.24, 16.06], [8.15, 2.5, 15.8], [6.74, 2.49, 16.61], [3.37, 5.97, 16.56], [1.87, 1.46, 16.76], [-1.16, 4.69, 16.76], [-0.31, 8.0, 17.18], [3.21, 4.51, 17.24], [-5.02, 6.91, 17.24], [-1.21, 3.24, 17.4], [-1.59, 5.84, 17.81], [1.73, 2.44, 18.03], [3.02, 7.05, 17.7], [6.75, 3.48, 17.88], [-0.96, 7.22, 18.44], [2.49, 3.78, 18.51], [3.69, 8.35, 18.39], [7.34, 4.82, 18.55], [-2.16, 8.02, 19.17], [1.38, 4.72, 19.16], [9.23, 2.18, 19.12], [6.15, 5.79, 19.0], [0.21, 6.98, 19.53], [3.6, 3.42, 19.62], [4.79, 7.95, 19.49], [-1.1, 2.19, 19.8], [1.03, 5.82, 20.29], [4.36, 2.18, 20.32], [5.71, 6.82, 20.16], [9.1, 3.22, 20.35], [5.82, 2.64, 20.81], [2.38, 6.31, 21.03], [1.16, 1.25, 20.89], [-2.44, 5.23, 20.85], [0.11, 5.19, 21.43], [3.55, 1.65, 21.62], [4.92, 5.98, 21.27], [8.28, 2.62, 21.6], [-2.91, 5.52, 1.05], [2.52, 0.87, 1.04], [1.16, 3.21, 1.11], [-0.21, 5.52, 1.03], [-1.54, 7.84, 1.11], [3.84, 3.21, 1.03], [2.49, 5.52, 1.11], [1.17, 7.87, 1.05], [6.53, 3.21, 1.04], [5.16, 5.53, 1.05], [3.86, 7.86, 1.06], [-0.18, 0.86, 1.11], [-1.55, 3.2, 1.11], [-1.53, 4.73, 3.28], [-2.85, 7.07, 3.28], [2.51, 2.41, 3.26], [1.16, 4.74, 3.27], [-0.19, 7.06, 3.26], [5.2, 2.41, 3.26], [3.85, 4.73, 3.25], [2.5, 7.06, 3.28], [7.88, 2.4, 3.24], [6.53, 4.73, 3.27], [-4.22, 4.75, 3.24], [-5.56, 7.07, 3.26], [-0.18, 2.42, 3.28], [-0.18, 3.97, 5.48], [-1.52, 6.29, 5.49], [3.86, 1.64, 5.47], [2.52, 3.95, 5.46], [1.18, 6.29, 5.47], [6.54, 1.64, 5.46], [5.2, 3.96, 5.45], [3.86, 6.29, 5.44], [2.51, 8.62, 5.44], [7.89, 3.96, 5.44], [-2.87, 3.96, 5.46], [-4.21, 6.3, 5.46], [1.17, 1.64, 5.47], [1.19, 3.21, 7.67], [-0.14, 5.54, 7.65], [-1.5, 7.86, 7.68], [3.86, 3.19, 7.67], [2.52, 5.51, 7.65], [1.17, 7.85, 7.64], [6.56, 3.2, 7.65], [5.2, 5.52, 7.64], [3.88, 7.85, 7.64], [-0.15, 0.88, 7.64], [-1.49, 3.19, 7.65], [-2.84, 5.52, 7.65], [2.53, 0.88, 7.66], [2.54, 2.47, 9.96], [1.23, 4.8, 9.92], [-0.13, 7.12, 9.91], [5.22, 2.46, 9.84], [3.87, 4.78, 9.86], [2.54, 7.13, 9.77], [7.91, 2.45, 9.81], [6.55, 4.73, 9.81], [5.22, 7.05, 9.82], [-5.48, 7.07, 9.81], [-0.13, 2.44, 9.84], [-1.48, 4.72, 9.83], [-2.84, 7.08, 9.82], [3.83, 1.57, 11.96], [2.68, 6.02, 11.97], [0.54, 7.42, 12.41], [2.45, 3.64, 12.56], [2.6, 8.6, 11.95], [7.92, 4.09, 11.98], [-2.92, 3.92, 11.89], [-4.22, 6.16, 12.04], [1.17, 1.51, 12.02], [-0.14, 4.0, 11.99], [-1.6, 6.17, 11.92], [-1.99, 6.47, 14.39], [6.17, 2.63, 12.47]]}, "notes_on_the_results": {"doubts": ["For Cl as an interstitial, or on a site beside an interstitial Rh atom, at the interface: at its highest point in either direction the two sides have sheared by 0.4 Å, which one defect couldn't do to a wide interface, so that barrier may depend on the cell's width.", "For Cl as an interstitial, or on a site beside an interstitial Rh atom, at the interface: the host can rebuild around it into a structure that is 0.27 eV lower in r²SCAN, at the relaxations' settings. That was set aside, so its forms here are only metastable, and a route through rebuilt ones might have a lower top."]}, "run_times": ["search for forms and paths on the learned potential PET-MAD, 33 runs (107 to 161 atoms): 2 to 2,353 s each on 8 vCPUs (AMD EPYC, Intel Xeon).", "search for forms and paths on the learned potential PET-MAD, 2 runs (159 to 161 atoms): 6,994 to 10,013 s each on 16 vCPUs (AMD EPYC, Intel Xeon).", "r²SCAN relaxations of forms, paths and saddles in the DFT code, 109 runs (159 to 161 atoms): 262 to 4,890 s each on 16 vCPUs (AMD EPYC, Intel Xeon).", "r²SCAN single point, with a search for lower electronic states, in the DFT code, 20 runs (107 to 161 atoms): 39 to 97 s each on one H100.", "PBEsol stresses of the perfect crystal, for its lattice, in the DFT code (1 atoms): 6 s on 16 vCPUs (AMD EPYC).", "PBEsol single point, with a search for lower electronic states, in the DFT code, 10 runs (108 to 161 atoms): 22 to 45 s each on one H100.", "RPBE stresses of the perfect crystal, for its lattice, in the DFT code (1 atoms): 5 s on 16 vCPUs (AMD EPYC).", "RPBE single point, with a search for lower electronic states, in the DFT code, 9 runs (108 to 161 atoms): 24 to 34 s each on one H100.", "RPBE single point, with a search for lower electronic states, in the DFT code (160 atoms): 27 s on one H200.", "r²SCAN relaxations of forms, paths and saddles in the DFT code, 7 runs (107 to 109 atoms): 417 to 1,403 s each on 8 vCPUs (AMD EPYC, Intel Xeon).", "PBEsol single point, with a search for lower electronic states, in the DFT code, 2 runs (107 atoms): 244 to 277 s each on 16 vCPUs (Intel Xeon).", "RPBE single point, with a search for lower electronic states, in the DFT code, 2 runs (107 atoms): 240 to 263 s each on 16 vCPUs (AMD EPYC, Intel Xeon).", "r²SCAN single point, with a search for lower electronic states, in the DFT code, 3 runs (109 atoms): 480 to 625 s each on 16 vCPUs (AMD EPYC, Intel Xeon).", "r²SCAN single point, with a search for lower electronic states, in the DFT code (108 atoms): 37 s on one H200."]}